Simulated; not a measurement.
{"formula": "Li4NiTaO6", "space_group": "C2", "property": "effective masses", "method": {"name": "r²SCAN+U without spin–orbit coupling or phonons, as the bare bands' conductivity masses, averaged over each edge's carriers at 300 K", "program": "The DFT code and BoltzTraP2 26.3.1"}, "notes": ["A carrier's mass is the harmonic mean over directions.", "The distance to the next band is the least at one k-point, among the states within 0.1 eV of the edge.", "The moments are held in their order, which a real crystal may have lost at 300 K. Another order, even of nearly the same energy, can halve or double a heavy mass.", "These masses can depend strongly on the U, and with the same U two codes differed by a quarter in one of our tests. Real carriers in such a crystal may hop as small polarons, which are left out.", "The remaining notes are on the crystal's structure and ground state.", "In our tests on oxides, the gap in r²SCAN with a U missed measured ones by 0.5 eV on average, and was about as often too wide as too narrow.", "r²SCAN+U can choose the wrong magnetic order, or give one to a crystal that really has none."], "caution": "Some of these results are doubtful; see the notes after them.", "structure": {"cell": {"a": 5.017, "b": 8.864, "c": 5.058, "beta": 107.99}, "sites": [["Li", "2a", 0, 0, 0], ["Li", "2a", 0, 0.317, 0], ["Li", "2a", 0, 0.6822, 0], ["Li", "2b", 0, 0.1672, 0.5], ["Ni", "2b", 0, 0.8337, 0.5], ["Ta", "2b", 0, 0.5053, 0.5], ["O", "4c", 0.2311, 0.6615, 0.7384], ["O", "4c", 0.2405, 0.8404, 0.2793], ["O", "4c", 0.2432, 0.487, 0.2623]], "relaxed_in": "r²SCAN+U (U = 2.4 eV on Ni)", "starting_structure": "a calculated one from the Open Quantum Materials Database"}, "values": {"electron_mass_mₑ": 4.3, "electron_masses_by_direction_mₑ": {"along b": 2.9, "at 7° from the normal to the ab plane": 3.7, "at 7° from a": 10}, "electron_density_of_states_mass_mₑ": 4.4, "effective_density_of_conduction_states_at_300_K_per_cm3": 2.3e+20, "distance_to_the_next_conduction_band_of_its_spin_eV": 1.53, "hole_mass_mₑ": 2.9, "hole_masses_by_direction_mₑ": {"along b": 1.8, "at 18° from the normal to the ab plane": 2.3, "at 18° from a": 18}, "hole_density_of_states_mass_mₑ": 3.5, "effective_density_of_valence_states_at_300_K_per_cm3": 1.7e+20, "distance_to_the_next_valence_band_of_its_spin_eV": 0.74}, "ground_state": {"method": "r²SCAN+U", "program": "dft", "energy_above_hull_meV_per_atom": 31, "magnetic_order": "antiferromagnetic", "kind_of_order_is_decided_in_this_method": false}, "notes_on_the_results": {"notes": ["The gap of these bands, 0.77 eV, is well under HSE06's, 2.19, but HSE06 can overstate the gaps of such compounds, so either may be the nearer.", "The magnetic cell is twice as large as the crystal's primitive cell. That folds the bands, so the next band can be the same one, brought from another wavevector.", "The remaining notes are on the crystal's structure and ground state.", "The magnetic order is undecided, since the lowest states are too close to rank with confidence.", "The gap depends on the order: in r²SCAN+U and on the same k-points, another state, with a net moment of 1.0 μB per formula unit, has a gap that is 0.17 eV narrower."], "on_the_method": {"known_error": "We have no test on magnets or on bands as narrow as its electrons', whose masses depend strongly on the functional and the U, and whose real carriers often hop as small polarons."}}, "run_times": {"this_property": ["r²SCAN+U single point with band energies, 4 runs (24 atoms, 256 k-points, spin-polarised): from 56 s (bands at 78 k-points) to 86 s (bands at 320 k-points) on 16 vCPUs, summing to 4.8 min.", "BoltzTraP2, band interpolation and Boltzmann transport (24 atoms, 4 bands, 335 irreducible k-points): 3 s on 4 vCPUs (AMD EPYC).", "Together these used 78 vCPU-minutes."]}}